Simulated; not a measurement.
{"formula": "KPu4Cl12", "space_group": "Im-3", "property": "electric field gradients and quadrupole couplings", "method": {"name": "r²SCAN+U (U = 1 eV on Pu)", "program": "dft", "known_error": "In our tests on 74 crystals, none a known magnet or with a U, 83 quadrupole couplings lay typically 10% from the measured ones, but small ones can be far off, and in four salts with nearly degenerate d orbitals Fe's Mössbauer splittings were mostly 1.6 to 3 times too large."}, "notes": ["The gradients are for atoms at rest. Vzz is the tensor's principal value of largest size. A coupling is the size of eQVzz/h, for the isotope's tabulated quadrupole moment Q (Stone, IAEA, INDC(NDS)-0833, 2021).", "Spin–orbit coupling is left out, which can move the gradients at and beside Pu. In our tests it moved some heavy elements' by next to nothing, and Bi's in Bi₂Se₃ by over half.", "The remaining notes are on the crystal's structure and ground state.", "r²SCAN+U can choose the wrong magnetic order, or give one to a crystal that really has none."], "caution": "Some of these results are doubtful; see the notes after them.", "structure": {"cell": {"a": 10.479}, "sites": [["K", "2a", 0, 0, 0], ["Pu", "8c", 0.25, 0.25, 0.25], ["Cl", "24g", 0, 0.1759, 0.291]], "relaxed_in": "r²SCAN+U (U = 1 eV on Pu)", "starting_structure": "a calculated one from the Alexandria database"}, "values": {"sites": {"K": {"Vzz_1e21_V_per_m2": -0.07, "asymmetry": 0.07, "isotope": "39K", "quadrupole_coupling_size_MHz": 0.1, "highest_NQR_line_MHz": 0.05}, "Pu": {"Vzz_1e21_V_per_m2": null}, "Cl": {"Vzz_1e21_V_per_m2": 5.83, "asymmetry": 0.09, "Vzz_axis": "along ⟨100⟩", "isotope": "35Cl", "quadrupole_coupling_size_MHz": 11.5, "highest_NQR_line_MHz": 5.77}}}, "ground_state": {"method": "r²SCAN+U", "program": "dft", "energy_above_hull_meV_per_atom": 63, "magnetic_order": "ferromagnetic", "kind_of_order_is_decided_in_this_method": false}, "notes_on_the_results": {"notes": ["In 10²¹ V/m², Vzz comes out as −9.63 (asymmetry 0.57) at Pu. That isn't given as a value, since the f shell may be partly filled, and this calculation can't be relied on for which of its orbitals are filled.", "Among the atoms of Cl, Vzz lies along 3 different directions.", "By Löwdin's projections, Cl's p orbital along the axis of Vzz holds 1.73 electrons, and the two across it 1.85 each on average. These counts move charge from anions to cations, so they compare only between sites with like neighbours, and to about 0.03 electron. In our tests an imbalance of under 0.2 electron followed the gradient poorly.", "At K, a coarser mesh of k-points may change the gradient by up to a quarter, or by 0.04 × 10²¹ V/m² where it is small.", "The gradients are those of the magnetic state, whose order, uneven filling of the orbitals or slight distortion can give a site a gradient or an asymmetry that the structure's symmetry forbids. Where it makes a site's atoms differ, the largest is given. Vzz runs from +4.84 to +5.83 at Cl. An NQR line leaves out the hyperfine field of that order, which would split it.", "The remaining notes are on the crystal's structure and ground state.", "The ground state's moments on plutonium are the spins alone, without the orbital moments that spin–orbit coupling brings. The real moments on plutonium, and their order, may be quite different, or they may vanish.", "The magnetic order is undecided, since the lowest states are too close to rank with confidence.", "An order of the f orbitals strains the crystal by up to 0.3% and shifts atoms by up to 0.01 Å, which is averaged out in the structure that is given.", "The electrons with a U may settle in several states, and this is the lowest that a search found in this cell.", "The ground state's Fermi level lies less than 0.1 eV above a gap of about 1.3 eV, with 1 electron between them for every 17 atoms.", "The crystal comes out as a metal with its U, which suits insulators: a U favours moments, and an order of charges or orbitals that would open a gap can be missed."]}, "run_times": {"this_property": ["r²SCAN+U single point with electric field gradients, 2 runs (17 atoms, spin-polarised): 2.9 min (7×7×7 k-mesh) and 3.0 min (192 k-points) on 16 vCPUs (Intel Xeon).", "r²SCAN+U single point (17 atoms, 192 k-points, spin-polarised): 2.1 min on 16 vCPUs (Intel Xeon).", "Together these used 2.1 vCPU-hours."]}}